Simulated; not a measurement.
{"property": "capture of carriers at a defect's level", "host": "monoclinic HfO₂", "formula": "HfO2", "space_group": "P2_1/c", "defect": "Si on a site of Hf next to Y on a site of Hf", "symbol": "Si_Hf–Y_Hf", "level": "(+2/+1)", "series": ["Capture at the levels of Si_Hf–Y_Hf in monoclinic HfO₂", "Capture at the (+2/+1) level of Si_Hf in monoclinic HfO₂, alone and with a neighbouring defect", "Capture at the (+2/+1) level of Y_Hf in monoclinic HfO₂, alone and with a neighbouring defect"], "method": "Every value is calculated by DFT, and not measured, in our plane-wave PAW DFT code. Each is under its method's name: the screened hybrid HSE06; DD-r²SCAN, which is r²SCAN with a share of 1/ε∞ = 0.22 of unscreened exact exchange; the middle-range hybrid HISS; or plain r²SCAN, whose gap is too narrow. The cell has 144 sites, on r²SCAN's lattice, with one mean-value k-point and smooth cutoffs centred on 510 eV (HSE06 and HISS) and 540 eV (DD-r²SCAN and r²SCAN). Each charge's start came from a search of many sites, shapes and spins in r²SCAN and HSE06, on an earlier build. HSE06 relaxed those starts. To find two states that a downhill path joins, one charge's structure is then given the other charge and relaxed. Each method relaxed both states at those spins, and followed each along the line through the minima, with closed shells kept unpolarised. Lower electronic states were searched for at both minima's structures, and not at the other points. The points take a looser SCF tolerance than the default, which moved a test's energy by under 0.2 meV. Where the carrier leaves its orbital on the defect, the difference of the two curves is extended as a straight line. Levels have Kumagai and Oba's correction (Phys. Rev. B 89, 195205), and count from that method's own band edges. The ions beyond the cell are added, as a second vibration that a point charge displaces, to the relaxation energies, Huang–Rhys factors, light, barriers and cross-sections. Cross-sections follow Alkauskas, Yan and Van de Walle (Phys. Rev. B 90, 075202), on each method's anharmonic curves. All take HSE06's electron–phonon coupling with the bands within 26 meV of the edge, uncorrected for the cell's charge, and a point charge's Sommerfeld factor at HSE06's harmonic mean mass. That analysis is by our own code. There is no spin–orbit coupling, dispersion term, vibrational entropy or narrowing of the gap by vibrations.", "lab_check": {"result": "This kind missed most of the marks that were set before it was compared with measurements. Only its levels passed. The figures are HSE06's, mostly for Si, Ge and GaN, and no gate oxide or silicon nitride was checked.", "levels": "Passed in HSE06 and DD-r²SCAN, and missed in the other two. 55 of 57 were found, and missed by 0.13 eV on average (10% of the gap), and by up to 0.67. DD-r²SCAN's missed by 0.13, HISS's by 0.18 and r²SCAN's by 0.28. Differences within a host missed by 0.14 eV, which is 90% of their mean size, though those over 0.2 eV had the right sign in 93% of pairs. The only three in oxides (Ga₂O₃ and ZnO) were all about 0.4 eV too shallow (34 to 71% of their depth). HSE06's gaps of GaN and AlN are 8% too narrow, and the other hybrids' 5 to 16% too wide. Oxides' gaps may be further off.", "relaxation_energies": "Missed. 20 were too large by 0.17 eV on average (53% of the measured mean), as an offset and not a factor, and the other hybrids' were larger still. In GaN about 0.07 eV of that comes from how the measured ones are defined. Changes within a host were good to 28%, and those over 0.1 eV had the right sign in 96% of pairs. Ten phonon energies were 37% too low, largely as they leave out the ions beyond the cell.", "light": "Missed. All 16 energies were too low, by 0.45 eV on average (17%; DD-r²SCAN's missed by 12% and HISS's by 11%) and by up to 1.3 in ZnO, though changes over 0.2 eV within a host all had the right sign. Ten widths in GaN were within 11% on average, but their order was unreliable.", "cross_sections": "Missed badly. 30 of 44 got a value. The 16 that release under three times their relaxation energy were off by a median factor of 10, and by up to 10⁵. The other 14 were off by a median factor of about 6,000, and by up to 10¹⁰ or more, nearly all too low, as were all 7 at attractive centres.", "barriers": "Missed. The cross-sections' own had a value for only 11, which missed by 0.02 eV on average, or as much as their size. Of the 16 classical barriers on the curves, 8 were under 0.1 eV, and the rest were 0.12 to 2.3 eV. So a high barrier or a small cross-section here doesn't show that the real capture is slow."}, "known_error": "A random sample, of 69 levels of 25 defects, was repeated in HSE06 in a cell about twice as large, at one k-point. In gaps over 2 eV the levels moved by 0.3% of the gap on average, the relaxation energies by 1.5% of their mean and the barriers by 5% of theirs. In narrower gaps those were 1.3%, 7% and 27%, the last mostly in a few cases. Cross-sections typically moved under twofold, but at worst by over 10⁵ (in Ge). By the later, fuller set of those repeats, about one in nine distances between the minima, and one in seven Huang–Rhys factors, moved by 10% or more. Searching 26 crossings in all coordinates changed their barriers by about 20% of their mean, and lowered 5 by over 0.1 eV. In a small cell, VASP's HSE06 repeated 172 sums of the two relaxation energies to 0.3% of their mean in the wider gaps, and to 0.5% in the narrower. In one more it ended in another electronic state, and was 55% higher. A barrier that rests on an extended curve is rough. Searching 61 defects again, with three times the random moves, found a lower state at 7 of their 183 stable charges (4%).", "definitions": "Q is the mass-weighted distance along the straight line from the higher charge's minimum (x = 0) to the lower's (x = 1). A charge's relaxation energy is its energy at the other's structure above its own minimum. Its phonon energy is from the cell's curvature along Q about that minimum, and its Huang–Rhys factor counts the phonons in its relaxation. A barrier on the curves is the least classical energy at which the two states meet, with the carrier at its band's edge. Tunnelling or a crossing off the line can make a real activation energy far lower, and a repulsive centre's field adds to it. Marcus's is (released − λ)²/4λ, for the mean relaxation energy λ, where the two are within twofold. A capture is inverted if it releases more than the final charge's relaxation energy. Light's energies are vertical ones, between the level and that band's edge. They're given where they lie in the gap and both charges keep the carrier on the defect, and don't show that it glows. A width is at half height, for a Gaussian. It takes one vibration along the line for all those in the cell, and so is narrower than they would give wherever soft and stiff ones both take part. A cross-section is for direct capture by many phonons alone, into one final structure, and is the coefficient over √(3kT/m), with the density-of-states mass. It leaves out capture through excited or hydrogen-like states, other vibrations, Auger capture and light, so a real one can be far larger. The carrier is taken to be in its band, though many oxides trap holes by themselves. A host's atom between the sites, with an empty site beside it, has sometimes just swung aside by about 1 Å, with its bonds whole. A small v is a vacancy.", "notes_with_values_in_HSE06_unless_they_name_another_method": ["In this host HSE06 traps a hole with no defect, about 0.11 eV from its band's edge. So a defect binds one only by as much as its level is deeper than that.", "Some of these results are doubtful; see the notes after them."], "band_gap_eV": {"HSE06": 5.72, "DD-r²SCAN": 6.58, "HISS": 6.58, "r²SCAN": 4.59}, "level_above_valence_band_eV": {"HSE06": 0.25, "DD-r²SCAN": 0.74, "HISS": 0.74}, "distance_between_the_minima_u½Å": {"HSE06": 2.89, "DD-r²SCAN": 2.85, "HISS": 2.9}, "longest_move_of_an_atom_Å": {"HSE06": 0.22, "DD-r²SCAN": 0.25, "HISS": 0.27}, "part_of_each_relaxation_energy_from_ions_beyond_the_cell_eV": 0.28, "states": [{"charge": 2, "net_spin_μB": 3, "structure_in_HSE06": "One Y lies on a 7-fold site of Hf, with 7 O at 2.17 to 2.69 Å. One Si lies 0.56 Å from a 7-fold site of Hf, with 5 O at 1.65 to 1.82 Å. Those two atoms are 4.05 Å apart.", "relaxation_is_a_rough_one_from_an_extended_curve_in": "HSE06 and DD-r²SCAN", "relaxation_energy_eV": {"HSE06": 0.89, "DD-r²SCAN": 1.04, "HISS": 1.17}, "phonon_energy_meV": {"HSE06": 26, "DD-r²SCAN": 28, "HISS": 29}, "Huang_Rhys_factor": {"HSE06": 26.0, "DD-r²SCAN": 31.0, "HISS": 34.0}}, {"charge": 1, "net_spin_μB": 2, "structure_in_HSE06": "One Y lies on a 7-fold site of Hf, with 7 O at 2.18 to 2.79 Å. One Si lies 0.46 Å from a 7-fold site of Hf, with 5 O at 1.67 to 1.83 Å. Those two atoms are 3.99 Å apart.", "relaxation_energy_eV": {"HSE06": 1.08, "DD-r²SCAN": 1.2, "HISS": 1.33}, "phonon_energy_meV": {"HSE06": 31, "DD-r²SCAN": 33, "HISS": 35}, "Huang_Rhys_factor": {"HSE06": 29.0, "DD-r²SCAN": 31.0, "HISS": 34.0}}], "electron_capture": {"reaction": "Si_Hf–Y_Hf(+2) + e⁻ → Si_Hf–Y_Hf(+1)", "centre": "attractive", "energy_released_eV": {"HSE06": 5.47, "DD-r²SCAN": 5.84, "HISS": 5.83}, "barrier_rests_on_an_extended_curve_in": "HSE06, DD-r²SCAN and HISS", "barrier_on_the_curves_eV": {"HSE06": "over 2.5", "DD-r²SCAN": "over 2.5", "HISS": "over 2.5"}, "Marcus's_barrier_eV": {"HSE06": "over 2.5", "DD-r²SCAN": "over 2.5", "HISS": "over 2.5"}, "emitted_light_eV": {"HSE06": 4.39, "DD-r²SCAN": 4.64, "HISS": 4.5}, "its_width_at_0_K_eV": {"HSE06": 0.48, "DD-r²SCAN": 0.51, "HISS": 0.55}, "doubts_on_the_cross_section": "In HSE06 the capture releases over three times its relaxation energy, where one vibration gives far too little, and other routes usually take over. An attractive centre often captures much faster through its hydrogen-like states.", "direct_multiphonon_cross_section_at_300_K_cm²": {"HSE06": "under 1e-24", "DD-r²SCAN": "under 1e-24", "HISS": "under 1e-24"}, "in_HSE06": {"coupling_eV_per_u½Å": 0.015, "coupling_taken_at": "Si_Hf–Y_Hf(+2)", "Sommerfeld_factor_at_300_K": 21.0}}, "hole_capture": {"reaction": "Si_Hf–Y_Hf(+1) + h⁺ → Si_Hf–Y_Hf(+2)", "centre": "repulsive", "energy_released_eV": {"HSE06": 0.25, "DD-r²SCAN": 0.74, "HISS": 0.74}, "barrier_rests_on_an_extended_curve_in": "DD-r²SCAN", "barrier_on_the_curves_eV": {"DD-r²SCAN": 0.03, "HISS": 0.05}, "Marcus's_barrier_eV": {"HSE06": 0.14, "DD-r²SCAN": 0.03, "HISS": 0.05}, "absorbed_light_that_frees_the_carrier_eV": {"HSE06": 1.33, "DD-r²SCAN": 1.94, "HISS": 2.08}, "direct_multiphonon_cross_section_at_300_K_cm²": {"HSE06": 2.8e-19, "DD-r²SCAN": 2e-17, "HISS": 9.2e-18}, "its_range_among_the_hybrids_in_decades": 1.9, "in_HSE06": {"coupling_eV_per_u½Å": 0.034, "coupling_taken_at": "Si_Hf–Y_Hf(+2)", "Sommerfeld_factor_at_300_K": 0.0014, "coefficient_at_300_K_cm³_per_s": 1.9e-12, "cross_section_cm²": {"150 K": 3.5e-21, "450 K": 2.2e-18}, "its_activation_energy_near_300_K_eV": 0.15}}, "agreement_between_methods": {"the_level_lies": {"in the gap's lower half": "HSE06, DD-r²SCAN and HISS"}, "the_lower_barrier_on_the_curves_is": {"the hole's": "HSE06, DD-r²SCAN and HISS"}, "the_electron's_capture_is": {"inverted": "HSE06, DD-r²SCAN and HISS"}, "the_hole's_capture_is": {"not inverted": "HSE06, DD-r²SCAN and HISS"}, "range_of_λ_among_the_hybrids_as_percent_of_its_mean": 24}, "atoms_in_HSE06": {"orbital_that_takes_the_carrier": "By Löwdin's projections at x = 0.5 and one k-point, which can make like atoms differ, it has 38% on O2 (mostly p), 27% on O5 (mostly p) and 10% on O13 (mostly p), and 5% on the half of the atoms that is furthest from the defect.", "bonds_and_near_distances_that_change_most_Å_from_+2_to_+1": ["O2–O5 2.21 → 2.47", "O2–O13 2.34 → 2.13", "Hf2–O2 2.428 → 2.236", "Hf1–O5 2.243 → 2.123", "Y1–O2 2.687 → 2.793", "Hf3–O5 2.222 → 2.122", "O15–Hf3 2.203 → 2.281", "O4–Si1 1.761 → 1.833"], "columns": "atom | place at x = 0, in Å from the defect's middle | move to x = 1, in Å | moments at x = 0 and 1, in μB | Bader charges likewise", "nearest_atoms": ["Y1 | 1.36 -1.48 -0.29 | 0.00 -0.01 0.00 | 0.01 0.02 | 2.28 2.27", "Si1 | -1.36 1.48 0.29 | -0.03 -0.12 0.02 | 0.01 0.01 | 3.30 3.28", "O1 | 0.11 2.23 0.45 | 0.00 -0.12 -0.06 | 0.01 0.01 | -1.52 -1.52", "O2 | -0.86 0.02 -0.51 | -0.17 -0.09 -0.10 | 0.65 0.44 | -1.09 -1.23", "O3 | -2.47 2.40 1.27 | -0.01 0.00 0.00 | 0.00 0.00 | -1.53 -1.52", "O4 | -2.13 2.22 -1.11 | -0.02 0.02 0.00 | 0.03 0.00 | -1.52 -1.51", "O5 | -0.89 0.40 1.67 | -0.01 0.05 0.12 | 0.39 0.01 | -1.24 -1.48", "O6 | 2.04 0.00 1.15 | 0.00 -0.02 0.01 | 0.00 0.00 | -1.41 -1.42", "O7 | 0.45 -2.31 -2.12 | 0.00 0.00 0.00 | 0.03 0.03 | -1.36 -1.37", "O8 | -0.04 -2.97 0.60 | 0.01 -0.02 -0.01 | 0.62 0.63 | -0.96 -0.95", "O9 | 2.48 0.02 -1.54 | -0.01 0.00 0.00 | 0.00 0.00 | -1.41 -1.41", "O10 | 2.92 -2.73 -1.34 | 0.00 0.00 0.01 | 0.00 0.00 | -1.41 -1.41", "O11 | 2.46 -2.67 1.36 | 0.00 -0.01 0.00 | 0.00 0.00 | -1.41 -1.41", "O12 | -3.31 -0.25 1.20 | 0.02 0.04 -0.02 | 0.01 0.00 | -1.37 -1.38", "O13 | -2.89 -0.24 -1.66 | 0.02 -0.01 -0.02 | 0.70 0.46 | -0.89 -1.06", "Hf1 | 0.99 1.45 2.30 | -0.07 -0.04 0.00 | 0.00 0.00 | 2.78 2.78", "Hf2 | -1.19 -1.25 -2.56 | 0.00 0.06 0.01 | 0.01 -0.01 | 2.76 2.77", "O14 | 0.04 0.28 -3.16 | 0.04 0.00 -0.06 | 0.03 0.00 | -1.35 -1.36", "Hf3 | -2.09 -1.19 2.66 | 0.05 0.06 -0.02 | 0.00 0.00 | 2.79 2.78", "O15 | -3.07 -2.71 3.92 | 0.00 -0.01 0.00 | 0.00 0.00 | -1.41 -1.41"]}, "curves_in_HSE06": {"columns": "x | Q in u½Å | the cell's energy in eV above its own minimum, of Si_Hf–Y_Hf(+2) | of Si_Hf–Y_Hf(+1). Brackets mark a point that the curve leaves out, as one charge's electrons are changing their state there or before it, and a dash one that wasn't obtained.", "points": ["-1.85 | -5.34 | 2.607 | –", "-1.37 | -3.97 | 1.409 | –", "-0.92 | -2.64 | 0.610 | –", "-0.46 | -1.33 | 0.150 | (1.396)", "0.00 | 0.00 | 0.000 | 0.797", "0.25 | 0.72 | 0.042 | 0.478", "0.50 | 1.44 | 0.163 | 0.221", "0.75 | 2.17 | 0.346 | 0.057", "1.00 | 2.89 | (0.449) | 0.000", "1.39 | 4.03 | (0.588) | 0.151", "1.78 | 5.15 | (1.023) | 0.612", "2.17 | 6.26 | (1.793) | 1.413", "2.56 | 7.40 | (2.962) | 2.616"]}, "host_crystal": {"primitive_cell_Å": ["5.1136 0.0000 -0.0068", "0.0000 5.1816 0.0000", "-0.8647 0.0000 5.2237"], "supercell_matrix": [[-1, 2, -1], [1, 2, 1], [2, -1, -1]], "nearest_image_Å": 12.4, "means_over_directions_in_r²SCAN": {"optical_permittivity": 4.55, "static_permittivity": 17.6, "mean_longitudinal_optical_phonon_meV": 83}, "masses_of_one_band_and_valley_in_HSE06": {"electron": {"density_of_states": 1.6, "harmonic_mean": 1.3}, "hole": {"density_of_states": 3.1, "harmonic_mean": 2.7}}}, "notes_on_the_results": {"notes_with_values_in_HSE06_unless_they_name_another_method": ["The search for starts, in HSE06 or r²SCAN, met a state well under its own lowest Si_Hf–Y_Hf(+2), at this charge or another, in which the host had rearranged further or another defect had formed. That state wasn't taken as a start.", "This Si_Hf–Y_Hf(+1) lies 0.03 eV above the lowest that was found at that charge. The level between the two charges' lowest states is at 0.22 eV from the valence band's edge.", "The search for starts, in HSE06 or r²SCAN, met a state well under its own lowest Si_Hf–Y_Hf(+1), at this charge or another, in which the host had rearranged further or another defect had formed. That state wasn't taken as a start.", "In DD-r²SCAN the carrier moves to other atoms on the way to the conduction band, and the curves follow it. Its first orbital might give a lower barrier.", "In DD-r²SCAN and HISS a second electron changes its orbital between the two states, so a real capture probably passes through an excited state.", "In r²SCAN a carrier spread over the cell on relaxing, so there are no values.", "With no defect, this host traps two holes in HSE06 as an O–O bond, and this level is little deeper than that, if at all. "]}, "run_times": ["HSE06 relaxation and search for lower electronic states in our DFT code, 3 runs (144 atoms): 41 to 59 s each on one H100.", "HSE06 in our DFT code: both charges' relaxations, the points of both curves, and the searches for lower electronic states (144 atoms): 336 s on one H100.", "HSE06 relaxation of the perfect supercell, and band edges in the primitive cell, in our DFT code (144 atoms): 19 s on one H200.", "HSE06 electron–phonon couplings with the band edges in our DFT code (144 atoms): 115 s on one H100.", "DD-r²SCAN in our DFT code: both charges' relaxations, the points of both curves, and the searches for lower electronic states (144 atoms): 448 s on one H100.", "DD-r²SCAN relaxation of the perfect supercell, and band edges in the primitive cell, in our DFT code (144 atoms): 17 s on one H200.", "HISS in our DFT code: both charges' relaxations, the points of both curves, and the searches for lower electronic states (144 atoms): 518 s on one H100.", "HISS relaxation of the perfect supercell, and band edges in the primitive cell, in our DFT code (144 atoms): 49 s on one H200.", "r²SCAN in our DFT code: both charges' relaxations, the points of both curves, and the searches for lower electronic states (144 atoms): 2,521 s on 32 vCPUs (AMD EPYC 9755).", "r²SCAN relaxation of the perfect supercell, and band edges in the primitive cell, in our DFT code (144 atoms): 20 s on 32 vCPUs (AMD EPYC)."]}